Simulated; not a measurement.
{"formula": "Li3AuI4", "space_group": "Pmn2_1", "property": "orbital make-up of the electronic states", "method": {"name": "r²SCAN+rVV10, with Löwdin's projections of the states", "program": "our DFT code", "known_error": "In our tests on 61 crystals, our DFT code and VASP agreed within 0.05 eV on a centre and 1 point on a share nine times in ten, but another choice of orbitals often changes a share by 10 to 60% of itself, and typically moves a centre by 0.1 eV, or by 0.3 for an early metal's d and 0.7 for a metal's p."}, "notes": ["Our DFT code projects the states on free atoms' orbitals, made orthogonal by Löwdin's method, and our own script averages over energy, so counts and shares are approximate.", "A shell's centre is the mean energy of the middle 80% of its filled states, over all its element's atoms, and its marks are the means around their 10% and 90% points. Its count includes its share of the bonds, so a formally empty shell has one too.", "Energies are from the valence-band top, and states are counted down to −12 eV, or −17 for I 5p. A shell may have gaps between its marks, so its centre is a mean and needn't be a level. Weight in a distant band can pull a mark far out, and the centre too.", "The shares of the highest filled and the lowest empty state are means over any states that are degenerate with them. Those within 0.3 eV can differ, since a flatter band nearby can outweigh that state.", "These states are calculated without spin–orbit coupling, which would split Au 5d and I 5p.", "The remaining notes are on the crystal's structure and ground state.", "In our tests on compounds of Rh, Ir, Pd, Pt or Au with oxygen or a halogen, the gap in r²SCAN+rVV10 was typically 30 to 50% narrower than HSE06's, which may itself be too wide.", "With spin–orbit coupling a gap in r²SCAN+rVV10 is usually too narrow, so it needn't be nearer the real one than the gap without."], "caution": "Some of these results are doubtful; see the notes after them.", "structure": {"cell": {"a": 8.963, "b": 7.758, "c": 7.379}, "sites": [["Li", "2a", 0, 0.1693, 0], ["Li", "4b", 0.2467, 0.3338, 0.4996], ["Au", "2a", 0, 0.8307, 0.5162], ["I", "2a", 0, 0.1678, 0.3711], ["I", "2a", 0, 0.8333, 0.8881], ["I", "4b", 0.2475, 0.3354, 0.8712]], "relaxed_in": "r²SCAN+rVV10", "starting_structure": "a calculated one from the Alexandria database"}, "values": {"filled_shells": {"Au 5d": {"electrons_per_atom": 9.9, "centre_eV": -2.07, "lower_mark_eV": -3.4, "upper_mark_eV": -0.3}, "I 5p": {"electrons_per_atom": 5.6, "centre_eV": -2.04, "lower_mark_eV": -3.4, "upper_mark_eV": -0.4}}, "shares_within_0.3_eV_of_the_valence_band_top_percent": {"I 5p": 62, "Au 5d": 36, "the rest": 3}, "shares_within_0.3_eV_of_the_conduction_band_bottom_percent": {"I 5p": 20, "the rest": 80}, "shares_of_the_highest_filled_state_percent": {"I 5p": 67, "Au 5d": 31, "the rest": 2}, "shares_of_the_lowest_empty_state_percent": {"I 5p": 15, "the rest": 85}}, "ground_state": {"method": "r²SCAN+rVV10", "program": "our DFT code", "energy_above_hull_meV_per_atom": 66, "magnetic_order": "none"}, "notes_on_the_results": {"notes": ["The rest of the states lies in shells that aren't named, such as most elements' outer s, or in no orbital, as between the atoms. At the conduction-band bottom it is so large that the named shells are a poor description. Most metals' empty p shells aren't projected on, so their neighbours' counts and shares take in part of that weight."]}, "run_times": {"this_property": ["Our DFT code, r²SCAN+rVV10 single point with density of states (16 atoms, 48 k-points, 392-point k-mesh for the density of states): 1.8 min on 16 vCPUs (Intel Xeon)."]}}